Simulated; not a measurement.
{"formula": "Zn2PtO4", "space_group": "Imma", "property": "band gap under pressure", "method": {"name": "r²SCAN, from cells of slightly less and more volume with the shape and atoms relaxed, at 0 K", "program": "dft", "known_error": "In our tests of r²SCAN on nine mostly stiff crystals without moments, the gap's dE/d ln V was on average 1.0 eV from the measured one and its dE/dP 7 meV per GPa, though a soft crystal's error per GPa can be many times that."}, "notes": ["The slopes leave out spin–orbit coupling, which can change them.", "The remaining notes are on the crystal's structure and ground state.", "The gap of an oxide of Zn, Cd, In or tetravalent Sn in r²SCAN is often half the real one."], "caution": "Some of these results are doubtful; see the notes after them.", "values": {"gap_slope_with_pressure_meV_per_GPa": 4.4, "gap_slope_with_log_volume_eV": -0.74, "least_direct_gap_slope_with_log_volume_eV": -2.03, "hydrostatic_bulk_modulus_GPa": 169}, "structure": {"cell": {"a": 5.882, "b": 6.129, "c": 8.672}, "sites": [["Zn", "4c", 0.25, 0.25, 0.25], ["Zn", "4e", 0, 0.25, 0.6487], ["Pt", "4a", 0, 0, 0], ["O", "8h", 0, 0.0183, 0.233], ["O", "8i", 0.2271, 0.25, 0.9989]], "relaxed_in": "r²SCAN", "starting_structure": "a calculated one from the Materials Project"}, "ground_state": {"method": "r²SCAN", "program": "dft", "energy_above_hull_meV_per_atom": 13, "band_gap_eV": 1.0, "band_gap_with_spin_orbit_eV": 1.09, "magnetic_order": "none"}, "notes_on_the_results": {"notes": ["With 2% less and more volume (steps of 0.02 in ln V), and the shape and atoms relaxed, the pressure changes by +3.54 and −3.21 GPa, which is a bulk modulus of 169 GPa. Each 1% of volume changes a by 0.42%, b by 0.20% and c by 0.38%.", "The r²SCAN gap changes by +16 meV when squeezed and by −13 meV when stretched, so dE/d ln V is −0.74 eV and dE/dP is 4.4 meV per GPa.", "The least direct gap changes by +42 meV when squeezed and by −40 meV when stretched, so its dE/d ln V is −2.03 eV and its dE/dP is 12.0 meV per GPa.", "A slope of under 1 eV in the volume is within the method's error, so even its sign is unsure.", "The remaining notes are on the crystal's structure and ground state.", "The crystal lies 13 meV per atom above another structure of this formula, one built by analogy with a form of Zn₂TiO₄, in space group P4_322."]}, "run_times": {"this_property": ["r²SCAN relaxation in a fixed cell, 6 runs (14 atoms, 288 k-points): from 8 s (1 step) to 14 s (5 steps) on 16 vCPUs (AMD EPYC), summing to 62 s.", "r²SCAN single point with band energies, 3 runs (14 atoms, bands at 55 k-points): from 14 s (4×4×4 k-mesh) to 18 s (144 k-points) on 4 vCPUs (AMD EPYC), summing to 46 s.", "Together these used 20 vCPU-minutes."]}}